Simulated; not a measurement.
{"material": "amorphous Hf₅₉Sc₁₇Zr₁₅Si₉ oxide", "nominal_atomic_percent": {"Hf": 20.24, "O": 65.69, "Sc": 5.83, "Si": 3.09, "Zr": 5.15}, "how_its_cells_were_made": "The learned potential PET-MAD-S 1.6 cooled 6 melts of about 100 atoms (starting temperature 4100 to 4500 K) at 90 to 98 K/ps, with its pressure corrected to DFT's, to 45% of their starting temperature, and then to 300 K in a few ps. VASP, in r²SCAN+rVV10 without spin, then relaxed each glass's atoms and volume at 0 K. Springs kept the hot anions from pairing. So fast a quench leaves more disorder than a real glass has, and the composition may really crystallise or unmix.", "cell": "Number 3 of 6. One cell's values scatter about the glass's.", "atoms_in_the_cell": {"Hf": 20, "O": 65, "Sc": 6, "Si": 3, "Zr": 5}, "structure": {"method": "A learned potential's quench, last relaxed in r²SCAN+rVV10 by our DFT code.", "cubic_cell_side_angstrom": 10.689, "positions_angstrom": {"Hf": [[8.65, 3.14, 2.79], [5.95, 6.37, 5.63], [2.69, 0.77, 0.83], [5.9, 8.66, 3.32], [4.09, 4.03, 10.15], [1.96, 9.86, 6.21], [1.04, 9.54, 9.26], [8.46, 9.0, 8.54], [8.71, 2.27, 7.88], [5.97, 6.37, 0.71], [10.66, 6.49, 9.05], [8.51, 6.42, 2.8], [3.24, 6.99, 8.35], [0.55, 2.57, 5.23], [7.29, 3.65, 10.56], [3.31, 4.31, 6.22], [1.87, 2.03, 8.6], [3.7, 1.21, 4.45], [5.08, 9.79, 9.69], [7.68, 5.85, 8.09]], "O": [[1.12, 0.26, 7.69], [9.51, 3.14, 0.74], [9.97, 4.91, 2.42], [7.1, 9.39, 10.03], [5.69, 2.87, 9.51], [10.53, 2.36, 8.81], [9.88, 6.94, 4.29], [3.59, 3.57, 8.22], [7.0, 10.13, 2.31], [9.93, 10.19, 4.01], [9.65, 7.98, 1.94], [6.74, 9.8, 4.99], [7.21, 2.44, 1.52], [1.7, 3.03, 6.81], [4.7, 7.9, 4.97], [8.06, 1.6, 9.63], [3.52, 6.01, 10.19], [1.18, 8.3, 5.28], [2.04, 7.58, 2.58], [5.42, 4.37, 0.91], [1.72, 0.76, 4.92], [10.42, 8.39, 8.12], [3.15, 4.91, 2.34], [7.08, 7.14, 4.15], [9.41, 0.41, 1.62], [9.65, 5.87, 7.35], [5.94, 10.65, 8.0], [9.7, 9.86, 10.0], [2.2, 5.68, 5.19], [4.91, 8.1, 0.11], [7.66, 4.51, 3.77], [2.84, 9.56, 0.01], [2.45, 3.2, 4.29], [2.75, 2.62, 10.49], [4.78, 0.57, 0.53], [4.8, 4.94, 4.76], [9.67, 1.78, 6.11], [4.7, 8.42, 8.23], [5.33, 2.21, 3.73], [3.89, 10.45, 5.94], [10.5, 4.36, 5.11], [1.2, 3.37, 1.73], [1.53, 6.04, 7.74], [7.81, 1.84, 4.1], [7.03, 7.62, 7.13], [6.98, 2.11, 6.71], [4.42, 2.51, 6.02], [4.3, 5.95, 7.07], [0.32, 5.16, 10.53], [10.41, 2.03, 3.36], [1.43, 7.61, 10.06], [8.31, 4.03, 8.8], [4.66, 7.15, 2.31], [1.25, 10.67, 2.25], [1.13, 0.72, 10.24], [3.27, 2.02, 2.35], [6.92, 4.85, 6.49], [3.6, 0.8, 8.73], [8.57, 10.46, 7.2], [7.76, 5.3, 1.09], [8.68, 7.07, 9.46], [2.31, 8.72, 7.84], [4.51, 10.39, 3.22], [7.13, 7.7, 1.75], [6.26, 5.59, 9.53]], "Sc": [[8.39, 9.27, 1.02], [6.45, 3.3, 5.03], [9.82, 1.27, 10.48], [0.34, 8.36, 3.41], [3.38, 6.38, 3.72], [5.48, 9.3, 6.56]], "Si": [[10.67, 4.27, 1.11], [10.51, 0.49, 2.8], [2.53, 3.48, 2.66]], "Zr": [[5.15, 1.84, 7.83], [5.86, 1.06, 2.18], [0.29, 6.15, 5.8], [8.37, 0.27, 5.26], [2.99, 7.66, 0.82]]}}, "density": {"method": "The volume that VASP's r²SCAN+rVV10 gave after the learned potential's quench.", "known_error": "It was 4% from the measured density (root mean square) in 45 oxide glasses and dense films.", "g_per_cm3": 7.37}, "thermal_conductivity": {"method": "Calculated by the harmonic theory of Allen and Feldman, in r²SCAN+rVV10 without spin, by our plane-wave PAW DFT code. That relaxed the cell's atoms again at its volume, to 0.003 eV/Å, and found its force constants by perturbation theory, at 500 eV and Γ. They were interpolated to 4×4×4 wavevectors, with the long-ranged forces of the Born charges. A mode's diffusivity sums its couplings to the others by the heat flux, and we gave that sum's delta function a Gaussian's standard deviation of 1.2 meV, which is four spacings of the lower half of the modes. The modes have Bose–Einstein statistics, and the structure is frozen at every temperature. Anharmonicity, the long free paths of sound waves, any electrons' heat and a film's interfaces are left out.", "known_error": "It usually reads low, and it failed its check on films. For about 55 bulk oxide glasses at room temperature, it gave a median 0.8 of the measured value, and 0.65 to 1.1 for eight in ten. About a quarter of those were measured as diffusivities, which we multiplied by our own heat capacities. For 19 oxide and nitride films the median was 0.8 too, but that range was 0.5 to 1.6, and it predicted the changes between one laboratory's films no better than assuming none. In–Zn and In–Ga–Zn oxides read 0.45 to 0.75, and no oxide of Hf or Zr could be checked. Other temperatures are nearly unchecked, and the cold values can be much lower still, as Si₃N₄'s was at 100 K.", "at_300_k_w_per_m_k": 0.84, "along_x_y_and_z_at_300_k_w_per_m_k": [0.849, 0.828, 0.844], "by_temperature_w_per_m_k": {"100 K": 0.397, "150 K": 0.563, "200 K": 0.687, "250 K": 0.776, "300 K": 0.84, "400 K": 0.919, "500 K": 0.963, "600 K": 0.99}}, "dielectric_response": {"method": "Perturbation theory in r²SCAN+rVV10 by our DFT code, on a shifted 2×2×2 mesh, with the ions' part from the harmonic modes at Γ. One soft mode can dominate that part in a cell.", "known_error": "These weren't themselves checked against measurements. In 356 oxide cells both constants were a median 2% above those of a method in VASP, whose static constant erred by about 25% against measured oxides. That one was 1.6 to 1.8 times too high for five of nine films with much La or Zr, and only 0.4 to 0.6 of the four highest measured constants, those of Nb₂O₅, SrTa₂O₆, LaLuO₃ and a bismuth borate.", "electronic_dielectric_constant": 4.21, "static_dielectric_constant": 19.4, "mean_born_charges_e": {"Hf": 4.95, "O": -2.44, "Sc": 3.9, "Si": 3.58, "Zr": 5.11}}, "run_times": ["r²SCAN+rVV10 relaxation, perturbation theory with a field and Allen–Feldman sums in our DFT code (99 atoms): 780 s on 16 vCPUs (AMD EPYC)."]}